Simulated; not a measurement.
{"material": "amorphous Hf₈₀Ba₂₀ oxide", "nominal_atomic_percent": {"Ba": 7.14, "Hf": 28.57, "O": 64.29}, "how_its_cells_were_made": "The learned potential PET-MAD-S 1.6 cooled 6 melts of about 98 atoms (starting temperature 4200 to 4500 K) at 93 to 99 K/ps, with its pressure corrected to DFT's, to 45% of their starting temperature, and then to 300 K in a few ps. VASP, in r²SCAN+rVV10 without spin, then relaxed each glass's atoms and volume at 0 K. Springs kept the hot anions from pairing. So fast a quench leaves more disorder than a real glass has, and the composition may really crystallise or unmix.", "cell": "Number 1 of 6. One cell's values scatter about the glass's.", "atoms_in_the_cell": {"Ba": 7, "Hf": 29, "O": 65}, "structure": {"method": "A learned potential's quench, last relaxed in r²SCAN+rVV10 by our DFT code.", "cubic_cell_side_angstrom": 11.199, "positions_angstrom": {"Ba": [[4.4, 1.74, 8.23], [7.91, 7.14, 10.95], [1.85, 6.13, 7.25], [8.52, 2.14, 2.71], [3.16, 9.22, 9.91], [4.19, 6.45, 3.83], [10.53, 11.1, 4.63]], "Hf": [[0.83, 11.06, 8.11], [10.48, 4.43, 0.52], [7.93, 5.76, 3.79], [6.93, 8.43, 5.43], [7.21, 0.76, 5.86], [1.74, 2.45, 5.78], [10.1, 8.6, 7.59], [9.39, 8.21, 2.7], [6.18, 10.42, 3.0], [6.56, 9.58, 8.48], [0.29, 4.93, 3.58], [6.25, 4.49, 6.31], [7.26, 3.31, 10.07], [3.49, 10.18, 5.76], [1.17, 2.8, 9.4], [2.81, 10.42, 2.5], [2.71, 2.97, 1.81], [9.7, 4.93, 8.52], [0.81, 8.06, 1.25], [2.15, 5.45, 11.17], [8.79, 10.42, 0.49], [5.62, 4.23, 1.25], [5.1, 5.85, 8.97], [4.68, 2.26, 4.37], [9.1, 0.91, 8.8], [9.49, 3.73, 5.77], [0.45, 0.55, 0.41], [1.21, 8.13, 4.38], [5.81, 0.64, 0.03]], "O": [[0.2, 6.25, 0.37], [2.51, 3.23, 10.89], [2.45, 8.41, 2.68], [10.2, 11.11, 10.27], [7.84, 9.64, 10.03], [2.21, 3.13, 7.64], [5.97, 2.31, 6.22], [7.37, 3.31, 0.92], [4.3, 10.88, 3.87], [7.66, 10.3, 4.69], [4.64, 10.62, 1.35], [8.71, 2.9, 8.68], [5.35, 2.45, 10.66], [9.8, 6.89, 8.61], [5.27, 10.79, 9.62], [11.07, 8.33, 5.91], [1.69, 0.71, 9.83], [6.37, 1.13, 3.94], [7.19, 0.28, 1.45], [5.73, 8.63, 3.82], [1.52, 9.97, 0.76], [2.61, 2.94, 3.88], [1.19, 4.37, 1.76], [4.74, 5.72, 7.05], [3.66, 4.91, 1.33], [0.61, 9.08, 8.57], [11.09, 2.51, 0.03], [3.48, 1.34, 5.75], [5.51, 9.8, 6.53], [8.9, 4.73, 10.45], [8.53, 7.74, 4.42], [9.9, 4.18, 2.35], [0.9, 0.81, 6.29], [4.69, 2.58, 2.23], [6.6, 6.37, 5.29], [0.11, 6.91, 2.88], [9.99, 10.65, 7.51], [2.9, 8.27, 5.65], [10.09, 0.3, 1.68], [4.87, 4.13, 4.84], [11.12, 9.24, 3.1], [6.3, 5.44, 2.59], [10.97, 1.69, 8.46], [0.43, 4.64, 9.7], [2.78, 10.59, 7.58], [6.07, 5.19, 10.7], [10.04, 8.74, 0.71], [10.92, 4.31, 7.11], [8.29, 4.85, 7.05], [1.9, 10.3, 4.37], [7.37, 0.24, 7.79], [7.81, 9.22, 1.96], [1.97, 1.06, 1.83], [5.68, 7.8, 9.1], [8.73, 6.49, 2.05], [0.06, 3.13, 4.71], [6.1, 4.04, 8.43], [7.95, 8.65, 7.24], [7.68, 3.94, 4.68], [9.83, 5.37, 4.65], [1.62, 6.01, 4.69], [3.21, 5.79, 9.46], [2.46, 7.37, 0.29], [7.68, 1.2, 10.34], [8.89, 1.72, 5.7]]}}, "density": {"method": "The volume that VASP's r²SCAN+rVV10 gave after the learned potential's quench.", "known_error": "It was 4% from the measured density (root mean square) in 45 oxide glasses and dense films.", "g_per_cm3": 8.48}, "thermal_conductivity": {"method": "Calculated by the harmonic theory of Allen and Feldman, in r²SCAN+rVV10 without spin, by our plane-wave PAW DFT code. That relaxed the cell's atoms again at its volume, to 0.003 eV/Å, and found its force constants by perturbation theory, at 500 eV and Γ. They were interpolated to 4×4×4 wavevectors, with the long-ranged forces of the Born charges. A mode's diffusivity sums its couplings to the others by the heat flux, and we gave that sum's delta function a Gaussian's standard deviation of 1 meV, which is four spacings of the lower half of the modes. The modes have Bose–Einstein statistics, and the structure is frozen at every temperature. Anharmonicity, the long free paths of sound waves, any electrons' heat and a film's interfaces are left out.", "known_error": "It usually reads low, and it failed its check on films. For about 55 bulk oxide glasses at room temperature, it gave a median 0.8 of the measured value, and 0.65 to 1.1 for eight in ten. About a quarter of those were measured as diffusivities, which we multiplied by our own heat capacities. For 19 oxide and nitride films the median was 0.8 too, but that range was 0.5 to 1.6, and it predicted the changes between one laboratory's films no better than assuming none. In–Zn and In–Ga–Zn oxides read 0.45 to 0.75, and no oxide of Hf or Zr could be checked. Other temperatures are nearly unchecked, and the cold values can be much lower still, as Si₃N₄'s was at 100 K.", "at_300_k_w_per_m_k": 0.694, "along_x_y_and_z_at_300_k_w_per_m_k": [0.685, 0.679, 0.719], "by_temperature_w_per_m_k": {"100 K": 0.359, "150 K": 0.484, "200 K": 0.578, "250 K": 0.646, "300 K": 0.694, "400 K": 0.754, "500 K": 0.786, "600 K": 0.805}}, "dielectric_response": {"method": "Perturbation theory in r²SCAN+rVV10 by our DFT code, on a shifted 2×2×2 mesh, with the ions' part from the harmonic modes at Γ. One soft mode can dominate that part in a cell.", "known_error": "These weren't themselves checked against measurements. In 356 oxide cells both constants were a median 2% above those of a method in VASP, whose static constant erred by about 25% against measured oxides. That one was 1.6 to 1.8 times too high for five of nine films with much La or Zr, and only 0.4 to 0.6 of the four highest measured constants, those of Nb₂O₅, SrTa₂O₆, LaLuO₃ and a bismuth borate.", "electronic_dielectric_constant": 4.06, "static_dielectric_constant": 16.4, "mean_born_charges_e": {"Ba": 2.84, "Hf": 4.81, "O": -2.45}}, "run_times": ["r²SCAN+rVV10 relaxation, perturbation theory with a field and Allen–Feldman sums in our DFT code (101 atoms): 1,071 s on 16 vCPUs (AMD EPYC)."]}